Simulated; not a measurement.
{"formula": "RuBr3", "space_group": "P6_3/mcm", "property": "relaxed structure and formation energy", "method": {"name": "r²SCAN+rVV10", "program": "dft", "known_error": "On crystals of molecules or chains in our tests, it missed measured formation enthalpies by 0.07 eV per atom and volumes by 3% on average. Its competing phases and elements may have used any of our builds. Put on one zero, their energies agreed within 0.13 meV per atom in nine of ten, but about one magnetic run in fifty ended in another state."}, "notes": ["A learned potential took the relaxation's first steps, and DFT finished it. No distortion of lower symmetry was looked for, except any that an order of spins or orbitals brings, so the crystal may be unstable against one.", "The hull is built from a list of measured and predicted phases of these elements, in the same method. Most of those were relaxed by a learned potential and then loosely by DFT, which in a few left the potential's cell as it was.", "In our tests the cohesive energies of 22 transition metals missed by 0.4 eV per atom on average, and a compound carries its elements' errors in proportion.", "The states at the Fermi level are averaged over about 0.1 eV.", "The formation energy is relative to hcp Ru and solid Br₂.", "Without a U, r²SCAN+rVV10 can turn an insulating oxide or halide with moments into a metal.", "r²SCAN+rVV10 can give a metal moments that are too large, or that the real one lacks, and can choose the wrong order."], "caution": "Some of these results are doubtful; see the notes after them.", "values": {"formation_energy_eV_per_atom": -0.403, "energy_above_hull_meV_per_atom": 0, "cohesive_energy_eV_per_atom": 3.19, "band_gap_eV": 0.0, "states_at_fermi_level_per_eV_per_atom": 0.67, "unenhanced_sommerfeld_coefficient_mJ_per_K2_per_mol_of_atoms": 1.57, "density_g_per_cm3": 5.43, "volume_Å3_per_atom": 26.04, "magnetic_order": "ferromagnetic", "kind_of_order_is_decided_in_this_method": false, "net_moment_μB_per_formula_unit": 0.28, "dimensions_of_bonding": 1, "is_polar": false, "nearest_neighbours_Å": {"Ru–Br": 2.5}, "neighbours": {"Ru": "6 Br at 2.50 Å and 2 Ru at 2.90 Å [RuBr₆ octahedron]", "Br": "2 Ru at 2.50 Å (71° apart)"}, "lowest_mixture_of_other_formulas": [{"formula": "RuBr4", "space_group": "Pbca", "share_of_atoms": 0.938, "formation_energy_eV_per_atom": -0.344, "structure_is_by_analogy": true}, {"formula": "Ru", "share_of_atoms": 0.062}], "energy_above_that_mixture_meV_per_atom": -80}, "measured": ["Measured at 298 K, in space group Pmmn: a = 5.859 Å, b = 11.235 Å and c = 6.488 Å (Merlino et al., Chemistry of Materials, 2004; COD 4000456). The relaxed volume is 2.4% smaller. The relaxed crystal is more symmetric than the measured one: its atoms are displaced by up to 0.10 Å. The measured crystal has twice as many atoms in its primitive cell.", "The measured bulk modulus is 14 GPa, at room temperature, by high-pressure x-ray diffraction, on a powder, for the crystal whose published structure has space group Pmmn (Shen et al., arXiv:2403.17085, 2024).", "The measured slope of the bulk modulus with pressure is 6.5, at room temperature, by high-pressure x-ray diffraction, on a powder, for the crystal whose published structure has space group Pmmn (Shen et al., arXiv:2403.17085, 2024).", "Measured: density 5.3 g/cm³ (hexagonal).", "Measured on RuBr3 (phase not stated): formation enthalpy -138 kJ/mol (298.15 K).", "Measured on RuBr3 (phase not stated): formation enthalpy -33 kcal/mol (298 K).", "Measured: volume 26.69 Å³/atom (293 K, diffraction)."], "structure": {"cell": {"a": 6.435, "c": 5.809}, "sites": [["Ru", "2b", 0, 0, 0], ["Br", "6g", 0.3154, 0, 0.25]], "relaxed_in": "r²SCAN+rVV10", "before_relaxation": {"source": "a calculated one from the Materials Project", "space_group": "P6_3/mcm", "cell": {"a": 6.649, "c": 5.871}, "sites": [["Ru", "2b", 0, 0, 0], ["Br", "6g", 0.3046, 0, 0.25]]}}, "notes_on_the_results": {"notes": ["Through its 6 Br, Ru shares faces with 2 Ru.", "The strongest bonds, judged by their lengths, form chains, and the shortest contact between those is Br–Br at 3.75 Å.", "Another structure of this formula, a measured one (COD 4000456) in space group Pmmn, lies 3 meV per atom below the crystal, which counts as a tie, and its volume is about 2% larger.", "The magnetic order is undecided, since a rougher run with opposed spins, which are slight within the atomic spheres, ended near or below parallel spins and wasn't followed up."]}, "run_times": {"relaxation_and_ground_state": ["The learned potential PET-MAD, first guess at the structure, which DFT may not use (8 atoms): 12 s on 4 vCPUs (AMD EPYC).", "r²SCAN+rVV10 single point, 9 runs: from 6 s (8 atoms, 150 k-points, light settings) to 19 s (16 atoms, 75 k-points, spin-polarised, light settings) on 4 vCPUs, summing to 95 s.", "r²SCAN+rVV10 single point, 5 runs (spin-polarised, light settings): from 6 s (8 atoms, 5×5×5 k-mesh) to 12 s (16 atoms, 108 k-points) on 16 vCPUs (AMD EPYC), summing to 41 s.", "r²SCAN+rVV10 relaxation, 6 runs (8 atoms): from 7 s (252 k-points, spin-polarised, 2 steps) to 11 s (576 k-points, 6 steps) on 16 vCPUs (AMD EPYC), summing to 57 s.", "r²SCAN+rVV10 single point with band energies (8 atoms, 576 k-points, bands at 106 k-points, spin-polarised): 12 s on 16 vCPUs (AMD EPYC).", "Together these used 36 vCPU-minutes."]}}